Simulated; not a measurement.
{"formula": "Y4SiN3", "space_group": "P6_3/mmc", "property": "plasma frequency and Fermi velocity", "method": {"name": "r²SCAN", "program": "The DFT code and BoltzTraP2 26.3.1", "known_error": "In our tests on 28 metals, its plasma frequencies missed the measured ones by 13% in the median and were mostly too high, most of all in the magnets Fe and FeSn, at 1.7 and 2.6 times the measured."}, "notes": ["BoltzTraP2 interpolated the bands from 1260 irreducible k-points. The sums over the Fermi surface are at 300 K, without spin–orbit coupling. The plasma frequency is Drude's, unscreened. All electrons are taken to have one mean free path λ, which isn't calculated. Correlations that make electrons heavier are left out."], "values": {"plasma_frequency_eV": 3.09, "rms_fermi_velocity_1e5_m_per_s": 6.65, "resistivity_times_mean_free_path_1e-16_ohm_m2": 35.6, "lowest_plasma_frequency_eV": 1.33, "highest_plasma_frequency_eV": 3.66, "resistivity_times_mean_free_path_along_best_axis_1e-16_ohm_m2": 25.7, "resistivity_times_mean_free_path_along_worst_axis_1e-16_ohm_m2": 150}, "structure": {"cell": {"a": 3.486, "c": 25.508}, "sites": [["Y", "4e", 0, 0, 0.1624], ["Y", "4f", "1/3", "2/3", 0.054], ["Si", "2c", "1/3", "2/3", 0.25], ["N", "2a", 0, 0, 0], ["N", "4f", "1/3", "2/3", 0.6125]], "relaxed_in": "r²SCAN", "starting_structure": "a calculated one from the Open Quantum Materials Database"}, "ground_state": {"method": "r²SCAN", "program": "dft", "energy_above_hull_meV_per_atom": 115, "magnetic_order": "none"}, "notes_on_the_results": {"notes": ["The plasma frequency is 3.66 eV in the ab plane and 1.33 along c, with a root mean square of 3.09. On their own k-mesh, these sums have 0.14 states per eV and atom at the Fermi level.", "The resistivity times λ is 25.7 × 10⁻¹⁶ Ω m² in the ab plane and 150 along c, with a harmonic mean of 35.6."]}, "run_times": {"this_property": ["r²SCAN single point with band energies, 9 runs (16 atoms, 242 k-points): from 9 s (bands at 42 k-points) to 50 s (bands at 1,260 k-points) on 16 vCPUs (AMD EPYC), summing to 4.0 min.", "BoltzTraP2, band interpolation and Boltzmann transport, 5 runs (16 atoms, 6 bands): from 5 s (80 irreducible k-points) to 15 s (1,260 irreducible k-points) on 4 vCPUs (Intel Xeon), summing to 43 s.", "Together these used 66 vCPU-minutes."]}}